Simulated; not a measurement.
{"formula": "Pb2ZrTiO6", "space_group": "R3m", "property": "a dopant's or impurity's charge states, levels and formation energy", "of": {"defect": "Rh on Ti's site"}, "series": ["Guests on Ti's site in Pb2ZrTiO6 (R3m)", "Rh on Ti's site in different crystals"], "results": {"r²SCAN": {"method": {"name": "r²SCAN supercell at one k-point, searched from several starting structures in PBEsol, corrected for its size, and set against HSE06's band edges, with the energies of the states that are stable or nearly so from a larger supercell of 130 atoms", "program": "VASP 6.6.1 for the supercells and the alignment of the band edges, and our DFT code for the host's permittivities, gap in HSE06 and competing phases, with our own scripts for the search, the relaxations and the size correction", "known_error": "As it's run here, against 33 measured levels of 4d and 5d metals on a site (21 in Si or Ge), this method was 0.18 eV off on average, or 14% of the gap (35% at worst), and mostly too high, where guessing mid-gap is 26% off. Any that it didn't find in the gap (5) count as at its edge. That passed our mark. The tests of the method as it's run here weren't blind: the calculation, and our rules for which values count, were refined after results on those cases had been seen, though nothing was fitted to them. Formation energies were checked only for 8 interstitial 3d metals in Si, and were 0.43 eV (16%) from measured ones on average, and mostly too low.", "formation_energies": "They are VASP's, all raised by 0.06 eV, which is our DFT code's difference from it on single points at a charge of −1, each with its own elements. That is because VASP's PAW files here are lighter."}, "values": {"host_band_gap_in_HSE06_eV": 3.88, "stable_charges": [2, 1, 0, -1, -3], "further_charges_may_be_stable": true, "transition_levels": [{"charges": "+2/+1", "above_valence_band_eV": 0.64, "below_conduction_band_eV": 3.24}, {"charges": "+1/0", "above_valence_band_eV": 0.94, "below_conduction_band_eV": 2.94}, {"charges": "0/-1", "above_valence_band_eV": 1.25, "below_conduction_band_eV": 2.62}, {"charges": "-1/-3", "above_valence_band_eV": 3.43, "below_conduction_band_eV": 0.45}], "formation_energy_with_fermi_level_at_valence_band_top_eV": {"+2": -0.79, "+1": -0.16, "0": 0.78, "-1": 2.03, "-3": 8.9}, "formation_energy_with_fermi_level_in_mid_gap_eV": 0.09, "growth_for_these_energies": {"favours_the_defect": "most", "chemical_potentials_from_elements_at_0_K_eV": {"Rh": -0.62, "Ti": -7.84}, "in_equilibrium_with": ["the phases into which the crystal would decompose, in its place", "solid Pb₃Rh₇O₁₅ from the Materials Project", "solid Pb₂Rh₂O₇ (structure by analogy)", "solid PbO from the Materials Project", "solid PbTiO₃ from the Materials Project"]}, "unpaired_electrons": {"+2": 3, "+1": 2, "0": 1, "-1": 0, "-3": 0}, "capture_of_a_carrier": {"charge_before": 0, "captures": "electron", "zero_phonon_line_eV": 2.62, "relaxation_energy_eV": 0.6, "mean_phonon_energy_meV": 72, "huang_rhys_factor": 8.3, "classical_barrier_to_nonradiative_capture_eV": 1.72, "emission_peak_if_radiative_eV": 2.03, "emission_width_at_300_K_eV": 0.52}}, "bader_charges": {"method": "Bader's partition of r²SCAN's density in our DFT code, on VASP's structures and spins, in units of e. They are usually much smaller than formal charges.", "by_the_cell's_charge": {"+2": {"guest": 1.98, "atom_that_it_replaces": 2.35, "nearest_neighbours": [{"element": "O", "count": 6, "mean_charge": -1.09, "in_the_perfect_crystal": -1.3}]}, "+1": {"guest": 1.88, "atom_that_it_replaces": 2.35, "nearest_neighbours": [{"element": "O", "count": 6, "mean_charge": -1.14, "in_the_perfect_crystal": -1.3}]}, "0": {"guest": 1.69, "atom_that_it_replaces": 2.35, "nearest_neighbours": [{"element": "O", "count": 6, "mean_charge": -1.19, "in_the_perfect_crystal": -1.3}]}, "−1": {"guest": 1.43, "atom_that_it_replaces": 2.35, "nearest_neighbours": [{"element": "O", "count": 6, "mean_charge": -1.23, "in_the_perfect_crystal": -1.3}]}, "−3": {"guest": 0.66, "atom_that_it_replaces": 2.35, "nearest_neighbours": [{"element": "O", "count": 4, "mean_charge": -1.25, "in_the_perfect_crystal": -1.29}]}}}, "second_code": {"method": "Our DFT code repeated the stable states in r²SCAN as single points on VASP's structures and spins, with its own PAW files and its own energies of the elements. It then searched each for a lower electronic state, with the spin free and the atoms held. The structures, the band edges, any change in a larger supercell and any hydrogen-like estimate are taken from the first calculation, so those aren't checked.", "levels_above_valence_band": {"(+2/+1)": {"VASP_eV": 0.64, "dft_eV": 0.64, "difference_as_percent_of_the_gap": 0.1}, "(+1/0)": {"VASP_eV": 0.94, "dft_eV": 0.95, "difference_as_percent_of_the_gap": 0.5}, "(0/−1)": {"VASP_eV": 1.25, "dft_eV": 1.27, "difference_as_percent_of_the_gap": 0.3}, "(−1/−3)": {"VASP_eV": 3.43, "dft_eV": 3.4, "difference_as_percent_of_the_gap": -0.9}}, "formation_energy_from_the_elements_in_mid_gap": {"VASP_eV": 7.26, "dft_eV": 7.32, "difference_as_percent": 0.8}, "search_by_charge": {"+2": "It found no state more than 0.05 eV lower.", "+1": "It found no state more than 0.05 eV lower.", "0": "It found no state more than 0.05 eV lower.", "−1": "It found no state more than 0.05 eV lower.", "−3": "It found no state more than 0.05 eV lower."}}, "g0w0": {"method": "Our DFT code ran G₀W₀ from r²SCAN, without spin–orbit coupling, on the host's own cell, with a k-mesh of 4×4×4, and on the defect's closed shells, with the supercell's 60 sites and one k-point. A closed shell's quasiparticle gives the level with the atoms held, and our own code corrects that for the cell's size, taking its charge as a point. VASP's energy of the relaxation that follows is added where an electron leaves, and subtracted where one arrives. A level that takes several electrons at once is the mean of its steps. These levels weren't converged in the cell's size or checked against measurements, and a d or f level can depend strongly on the functional from which G₀W₀ starts.", "host's_gap_eV": 4.11, "levels": {"(0/−1)": {"r²SCAN's_level_as_percent_of_HSE06's_gap": 32, "G₀W₀'s_level_above_its_valence_band_eV": 1.33, "as_percent_of_its_gap": 32, "steps": [{"from_charge": -1, "to_charge": 0, "G₀W₀'s_level_with_the_atoms_held_eV": 0.78, "r²SCAN's_relaxation_energy_eV": 0.57, "change_in_a_larger_supercell_eV": -0.03}]}}}}, "HSE06": {"method": {"name": "HSE06 supercell at one k-point, with the atoms relaxed from where r²SCAN left them after a search in PBEsol, and also from where the other hybrid did, and corrected for its size, with r²SCAN's changes of energy in a larger supercell of 130 atoms", "program": "Our DFT code, after the semilocal runs in VASP 6.6.1, with our own scripts for the search, the relaxations and the size correction", "known_error": "As it's run here, against 33 measured levels of 4d and 5d metals on a site (21 in Si or Ge), this method was 0.12 eV off on average, or 10% of the gap (32% at worst), and mostly too high, where guessing mid-gap is 26% off. Any that it didn't find in the gap (6) count as at its edge. That passed our mark. The tests of the method as it's run here weren't blind: the calculation, and our rules for which values count, were refined after results on those cases had been seen, though nothing was fitted to them."}, "values": {"host_band_gap_eV": 3.92, "stable_charges": [4, 1, 0, -1, -3], "further_charges_may_be_stable": true, "transition_levels": [{"charges": "+4/+1", "above_valence_band_eV": 0.24, "below_conduction_band_eV": 3.68}, {"charges": "+1/0", "above_valence_band_eV": 0.7, "below_conduction_band_eV": 3.22}, {"charges": "0/-1", "above_valence_band_eV": 0.98, "below_conduction_band_eV": 2.93}, {"charges": "-1/-3", "above_valence_band_eV": 3.39, "below_conduction_band_eV": 0.53}], "capture_of_a_carrier": {"charge_before": 0, "captures": "electron", "zero_phonon_line_eV": 2.93, "relaxation_energy_eV": 0.75, "mean_phonon_energy_meV": 77, "huang_rhys_factor": 9.7, "classical_barrier_to_nonradiative_capture_eV": 1.6, "emission_peak_if_radiative_eV": 2.19, "emission_width_at_300_K_eV": 0.59}}}, "DD-RSH-CAM": {"method": {"name": "DD-RSH-CAM supercell at one k-point, with the atoms relaxed from where r²SCAN left them after a search in PBEsol, and also from where the other hybrid did, and corrected for its size, with r²SCAN's changes of energy in a larger supercell of 130 atoms", "program": "Our DFT code, after the semilocal runs in VASP 6.6.1, with our own scripts for the search, the relaxations and the size correction", "known_error": "As it's run here, against 31 measured levels of 4d and 5d metals on a site (21 in Si or Ge), this method was 0.17 eV off on average, or 13% of the gap (32% at worst), and mostly too high, where guessing mid-gap is 25% off. Any that it didn't find in the gap (6) count as at its edge. That passed our mark. It gave no value for 2 more. The tests of the method as it's run here weren't blind: the calculation, and our rules for which values count, were refined after results on those cases had been seen, though nothing was fitted to them."}, "values": {"host_band_gap_eV": 4.42, "stable_charges": [4, 3, 1, 0, -1, -2, -3], "further_charges_may_be_stable": true, "transition_levels": [{"charges": "+4/+3", "above_valence_band_eV": 0.37, "below_conduction_band_eV": 4.05}, {"charges": "+3/+1", "above_valence_band_eV": 0.51, "below_conduction_band_eV": 3.91}, {"charges": "+1/0", "above_valence_band_eV": 0.86, "below_conduction_band_eV": 3.56}, {"charges": "0/-1", "above_valence_band_eV": 1.01, "below_conduction_band_eV": 3.41}, {"charges": "-1/-2", "above_valence_band_eV": 3.31, "below_conduction_band_eV": 1.1}, {"charges": "-2/-3", "above_valence_band_eV": 3.97, "below_conduction_band_eV": 0.45}], "capture_of_a_carrier": {"charge_before": -2, "captures": "hole", "zero_phonon_line_eV": 3.31, "relaxation_energy_eV": 1.37, "mean_phonon_energy_meV": 67, "huang_rhys_factor": null, "classical_barrier_to_nonradiative_capture_eV": 0.69, "emission_peak_if_radiative_eV": 1.95, "emission_width_at_300_K_eV": 0.77}}}}, "agreement": "The functionals r²SCAN, HSE06 and DD-RSH-CAM agree that this defect can turn positive (a donor level) or negative (an acceptor level), but not on its charges: in r²SCAN it is stable at a charge of +2, +1, 0, −1 and −3; in HSE06 at +4, +1, 0, −1 and −3; in DD-RSH-CAM at +4, +3, +1, 0, −1, −2 and −3. A level counts here however deep it is, and needn't dope the crystal. In r²SCAN a state at a disputed charge isn't counted, so that difference may not be real. Further charges may be stable in each. Of the levels that can be compared, (0/−1) differs most: r²SCAN, HSE06 and DD-RSH-CAM put it 32%, 25% and 23% of the way up their gaps, and differ by 9% of the gap. These results aren't independent: the hybrids start from r²SCAN's structures and spins, or from each other's, and try no other charge, and r²SCAN takes HSE06's band edges.", "formation_energy_from_the_elements_in_mid_gap": {"about": "The guest comes from its element at 0 K, and any atom that it replaces returns to its own, so no compound limits their chemical potentials. The Fermi level is in the middle of HSE06's gap, and each method has its own lowest charge there. The elements have r²SCAN's structures and magnetic orders in each method, but for weak moments and moves worth under 0.05 eV, and any change that r²SCAN found in a larger supercell is added in each. Unless it's noted otherwise, the r²SCAN and rev-vdW-DF2 values are VASP's, shifted by our DFT code's difference from it on single points in r²SCAN. The HSE06 value comes from the same code and supercells as its levels, with no dispersion forces. The rev-vdW-DF2 value comes from single points in VASP on r²SCAN's structures and spins, at each charge within 0.5 eV of the lowest in r²SCAN. HSE06's and rev-vdW-DF2's formation energies haven't been checked against measurements. HSE06's value rests on elemental Rh and Ti, and a hybrid is poorly suited to a metal with partly filled d bands.", "r²SCAN": {"program": "VASP, shifted towards our DFT code", "charge": -1, "energy_eV": 7.32}, "HSE06": {"program": "our DFT code", "charge": -1, "energy_eV": 6.94, "by_charge_with_fermi_level_at_valence_band_top_eV": {"+4": 6.49, "+1": 7.21, "0": 7.91, "−1": 8.9, "−3": 15.67}}, "rev-vdW-DF2": {"program": "VASP, shifted towards our DFT code", "charge": -1, "energy_eV": 7.11}, "agreement": {"on_the_sign": "they agree", "spread_eV": 0.38, "spread_as_percent_of_the_mean_size": 5}}, "explaining_quantities": {"about": "These are for the first supercell, and the charges that came out stable, except those whose energy is only an estimate. Each functional relaxes from the last one's structure, and stops once it's predicted to gain under 8 meV more (16 in r²SCAN, after its first step), so distances may be a few hundredths of an Å off its own minimum, or still the last one's. One k-point can split bonds that should be equal, by as much as 6% for a soft centre in a narrow gap, and so a splitting of that size doesn't show a real distortion. A guest's move off its site may be false too. Orbitals are Kohn–Sham ones at the supercell's one k-point, which misses the band edges, and count from that functional's own valence-band top with no correction for the cell's charge, so they aren't transition levels. The nearest atoms needn't all be bonded.", "host_band_edges_on_r²SCAN's_structure_with_the_mean_potentials_aligned": {"r²SCAN": {"valence_band_top_eV": 0.0, "conduction_band_bottom_eV": 2.99}, "HSE06": {"valence_band_top_eV": -0.43, "conduction_band_bottom_eV": 3.45}}, "host_static_permittivity_in_r²SCAN_principal_values": [30.0, 177.4, 177.4], "r²SCAN": {"moments_and_shares": "within VASP's atomic spheres", "nearest_atoms_of_the_replaced_atom_Å": {"O": [1.9, 1.9, 1.9, 2.07, 2.07, 2.07]}, "by_charge": {"+2": {"nearest_atoms_Å": {"O": [1.91, 1.91, 1.92, 1.97, 1.97, 1.97]}, "guest_off_its_site_Å": 0.11, "largest_move_of_a_host_atom_Å": 0.22, "the_cell's_moment_μB": 3, "moment_on_the_guest_μB": 1.28, "highest_filled_orbital": {"eV": -0.13, "percent_on_the_guest": 6}, "lowest_empty_orbital": {"eV": 0.39, "percent_on_the_guest": 47}}, "+1": {"nearest_atoms_Å": {"O": [1.86, 1.94, 1.98, 1.98, 1.99, 2.0]}, "guest_off_its_site_Å": 0.12, "largest_move_of_a_host_atom_Å": 0.14, "the_cell's_moment_μB": 2, "moment_on_the_guest_μB": 1.05, "highest_filled_orbital": {"eV": 0.11, "percent_on_the_guest": 48}, "lowest_empty_orbital": {"eV": 0.6, "percent_on_the_guest": 56}}, "0": {"nearest_atoms_Å": {"O": [1.97, 1.99, 1.99, 2.0, 2.02, 2.02]}, "guest_off_its_site_Å": 0.11, "largest_move_of_a_host_atom_Å": 0.1, "the_cell's_moment_μB": 1, "moment_on_the_guest_μB": 0.64, "highest_filled_orbital": {"eV": 0.48, "percent_on_the_guest": 59}, "lowest_empty_orbital": {"eV": 0.89, "percent_on_the_guest": 62}}, "-1": {"nearest_atoms_Å": {"O": [2.03, 2.03, 2.03, 2.04, 2.04, 2.04]}, "guest_off_its_site_Å": 0.12, "largest_move_of_a_host_atom_Å": 0.12, "the_cell's_moment_μB": 0, "highest_filled_orbital": {"eV": 0.83, "percent_on_the_guest": 67}, "lowest_empty_orbital": {"eV": 3.12, "percent_on_the_guest": 5}}, "-3": {"nearest_atoms_Å": {"O": [2.03, 2.04, 2.08, 2.1], "Pb": [2.86, 2.9]}, "guest_off_its_site_Å": 0.8, "largest_move_of_a_host_atom_Å": 0.69, "the_cell's_moment_μB": 0, "highest_filled_orbital": {"eV": 1.45, "percent_on_the_guest": 77}, "lowest_empty_orbital": {"eV": 3.05, "percent_on_the_guest": 18}}}}, "HSE06": {"moments_and_shares": "Hirshfeld's and Voronoi's, in our DFT code", "nearest_atoms_of_the_replaced_atom_Å": {"O": [1.88, 1.88, 1.89, 2.09, 2.09, 2.09]}, "by_charge": {"+4": {"nearest_atoms_Å": {"O": [1.85, 1.87, 1.92, 1.96, 2.0, 2.05]}, "guest_off_its_site_Å": 0.18, "largest_move_of_a_host_atom_Å": 0.76, "the_cell's_moment_μB": 3, "moment_on_the_guest_μB": 1.2, "highest_filled_orbital": {"eV": -0.09, "percent_on_the_guest": 1}, "lowest_empty_orbital": {"eV": 0.96, "percent_on_the_guest": 26}}, "+1": {"nearest_atoms_Å": {"O": [1.79, 1.96, 1.98, 1.99, 1.99, 1.99]}, "guest_off_its_site_Å": 0.15, "largest_move_of_a_host_atom_Å": 0.33, "the_cell's_moment_μB": 2, "moment_on_the_guest_μB": 1.02, "highest_filled_orbital": {"eV": -0.23, "percent_on_the_guest": 2}, "lowest_empty_orbital": {"eV": 1.55, "percent_on_the_guest": 45}}, "0": {"nearest_atoms_Å": {"O": [1.95, 1.96, 1.98, 1.98, 2.01, 2.03]}, "guest_off_its_site_Å": 0.15, "largest_move_of_a_host_atom_Å": 0.1, "the_cell's_moment_μB": 1, "moment_on_the_guest_μB": 0.64, "highest_filled_orbital": {"eV": 0.0, "percent_on_the_guest": 35}, "lowest_empty_orbital": {"eV": 1.77, "percent_on_the_guest": 55}}, "-1": {"nearest_atoms_Å": {"O": [2.02, 2.02, 2.02, 2.04, 2.05, 2.05]}, "guest_off_its_site_Å": 0.16, "largest_move_of_a_host_atom_Å": 0.13, "the_cell's_moment_μB": 0, "highest_filled_orbital": {"eV": 0.33, "percent_on_the_guest": 46}, "lowest_empty_orbital": {"eV": 4.09, "percent_on_the_guest": 4}}, "-3": {"nearest_atoms_Å": {"O": [2.02, 2.03, 2.08, 2.11], "Pb": [2.85, 2.91]}, "guest_off_its_site_Å": 0.79, "largest_move_of_a_host_atom_Å": 0.67, "the_cell's_moment_μB": 0, "highest_filled_orbital": {"eV": 1.08, "percent_on_the_guest": 63}, "lowest_empty_orbital": {"eV": 3.95, "percent_on_the_guest": 18}}}}, "DD-RSH-CAM": {"moments_and_shares": "Hirshfeld's and Voronoi's, in our DFT code", "nearest_atoms_of_the_replaced_atom_Å": {"O": [1.88, 1.88, 1.88, 2.09, 2.09, 2.1]}, "by_charge": {"+4": {"nearest_atoms_Å": {"O": [1.82, 1.91, 1.94, 1.96, 2.0, 2.02]}, "guest_off_its_site_Å": 0.25, "largest_move_of_a_host_atom_Å": 0.76, "the_cell's_moment_μB": 3, "moment_on_the_guest_μB": 0.96, "highest_filled_orbital": {"eV": -0.13, "percent_on_the_guest": 1}, "lowest_empty_orbital": {"eV": 2.04, "percent_on_the_guest": 39}}, "+3": {"nearest_atoms_Å": {"O": [1.77, 1.93, 1.98, 1.98, 2.0, 2.02]}, "guest_off_its_site_Å": 0.21, "largest_move_of_a_host_atom_Å": 0.56, "the_cell's_moment_μB": 2, "moment_on_the_guest_μB": 0.95, "highest_filled_orbital": {"eV": -0.18, "percent_on_the_guest": 2}, "lowest_empty_orbital": {"eV": 2.07, "percent_on_the_guest": 23}}, "+1": {"nearest_atoms_Å": {"O": [1.76, 1.96, 1.99, 1.99, 1.99, 2.0]}, "guest_off_its_site_Å": 0.16, "largest_move_of_a_host_atom_Å": 0.36, "the_cell's_moment_μB": 2, "moment_on_the_guest_μB": 1.0, "highest_filled_orbital": {"eV": -0.24, "percent_on_the_guest": 1}, "lowest_empty_orbital": {"eV": 2.19, "percent_on_the_guest": 43}}, "0": {"nearest_atoms_Å": {"O": [1.94, 1.97, 1.98, 1.99, 2.01, 2.02]}, "guest_off_its_site_Å": 0.15, "largest_move_of_a_host_atom_Å": 0.1, "the_cell's_moment_μB": 1, "moment_on_the_guest_μB": 0.68, "highest_filled_orbital": {"eV": -0.24, "percent_on_the_guest": 18}, "lowest_empty_orbital": {"eV": 2.37, "percent_on_the_guest": 57}}, "-1": {"nearest_atoms_Å": {"O": [2.02, 2.02, 2.03, 2.05, 2.05, 2.06]}, "guest_off_its_site_Å": 0.15, "largest_move_of_a_host_atom_Å": 0.13, "the_cell's_moment_μB": 0, "highest_filled_orbital": {"eV": -0.04, "percent_on_the_guest": 26}, "lowest_empty_orbital": {"eV": 4.73, "percent_on_the_guest": 7}}, "-2": {"nearest_atoms_Å": {"O": [2.06, 2.07, 2.08, 2.1, 2.25, 2.27]}, "guest_off_its_site_Å": 0.12, "largest_move_of_a_host_atom_Å": 0.35, "the_cell's_moment_μB": 1, "moment_on_the_guest_μB": 0.81, "highest_filled_orbital": {"eV": 1.37, "percent_on_the_guest": 55}, "lowest_empty_orbital": {"eV": 4.79, "percent_on_the_guest": 4}}, "-3": {"nearest_atoms_Å": {"O": [2.02, 2.02, 2.09, 2.15, 2.93], "Pb": [2.85]}, "guest_off_its_site_Å": 0.76, "largest_move_of_a_host_atom_Å": 0.68, "the_cell's_moment_μB": 0, "highest_filled_orbital": {"eV": 1.09, "percent_on_the_guest": 61}, "lowest_empty_orbital": {"eV": 4.57, "percent_on_the_guest": 18}}}}}, "structure": {"host": {"relaxed_in": "r²SCAN", "relaxed_by": "our DFT code", "cell": {"a": 5.734, "c": 14.243}, "sites": [["Pb", "3a", 0, 0, 0], ["Pb", "3a", 0, 0, 0.4975], ["Zr", "3a", 0, 0, 0.7297], ["Ti", "3a", 0, 0, 0.2297], ["O", "9b", 0.1667, 0.8333, 0.2936], ["O", "9b", 0.1768, 0.8232, 0.7988]], "starting_structure": "a calculated one from the Materials Project"}, "defect_in_r²SCAN": {"supercell_vectors_Å": [[5.734, -6.621, -4.748], [-2.867, 8.276, -4.748], [5.734, 6.621, 4.748]], "the_16_nearest_atoms_from_the_guest_by_charge_Å": {"+2": [["O", -0.21, 1.58, 1.05], ["O", 1.47, -0.64, 1.05], ["O", -1.28, -0.99, 1.03], ["O", -1.44, 0.6, -1.2], ["O", 0.21, -1.53, -1.23], ["O", 1.24, 0.96, -1.2], ["Pb", 0.04, 0.0, -3.33], ["Pb", -2.92, -1.69, -0.87], ["Pb", 0.07, 3.39, -0.88], ["Pb", 2.94, -1.7, -0.87], ["Pb", -0.02, -3.3, 1.56], ["Pb", -2.86, 1.67, 1.55], ["Pb", 2.89, 1.66, 1.55], ["Pb", -0.02, -0.03, 3.87], ["Zr", -2.87, 1.66, -2.28], ["Zr", 0.01, -3.33, -2.28]], "+1": [["O", 1.33, -0.79, 1.03], ["O", -1.33, 0.78, -1.19], ["O", -0.04, 1.65, 1.08], ["O", -1.45, -0.82, 1.07], ["O", -0.02, -1.56, -1.24], ["O", 1.37, 0.8, -1.21], ["Pb", 0.05, -0.02, -3.26], ["Pb", 0.04, 3.34, -0.81], ["Pb", -2.88, -1.7, -0.81], ["Pb", 2.99, -1.71, -0.86], ["Pb", -2.8, 1.62, 1.58], ["Pb", 0.0, -3.29, 1.59], ["Pb", 2.88, 1.67, 1.58], ["Pb", 0.01, -0.02, 3.91], ["Zr", -2.87, 1.66, -2.26], ["Zr", 0.02, -3.33, -2.25]], "0": [["O", 1.43, -0.84, 1.06], ["O", -1.45, -0.85, 1.07], ["O", -1.36, 0.8, -1.21], ["O", 1.35, 0.81, -1.23], ["O", -0.01, -1.58, -1.26], ["O", 0.01, 1.71, 1.08], ["Pb", 0.01, 0.0, -3.27], ["Pb", -2.86, -1.67, -0.82], ["Pb", 0.02, 3.32, -0.79], ["Pb", 2.87, -1.66, -0.82], ["Pb", 0.0, -3.24, 1.57], ["Pb", 2.81, 1.64, 1.57], ["Pb", -2.81, 1.65, 1.57], ["Pb", 0.02, 0.03, 3.9], ["Zr", -2.87, 1.68, -2.27], ["Zr", 2.88, 1.67, -2.28]], "-1": [["O", 1.38, 0.8, -1.25], ["O", -1.39, 0.8, -1.24], ["O", -0.01, -1.6, -1.25], ["O", -1.48, -0.86, 1.11], ["O", 1.49, -0.86, 1.11], ["O", 0.0, 1.72, 1.11], ["Pb", 0.0, 0.0, -3.21], ["Pb", -2.81, -1.62, -0.8], ["Pb", 2.82, -1.63, -0.79], ["Pb", 0.01, 3.27, -0.77], ["Pb", 0.0, -3.19, 1.56], ["Pb", 2.77, 1.6, 1.56], ["Pb", -2.77, 1.62, 1.57], ["Pb", 0.01, 0.02, 3.9], ["Zr", 2.88, 1.66, -2.28], ["Zr", -2.87, 1.69, -2.27]], "-3": [["O", 0.95, 1.79, 0.19], ["O", -1.1, -1.72, 0.12], ["O", -1.25, 0.73, -1.49], ["O", 1.77, -0.95, 0.6], ["Pb", -2.34, 1.45, 0.76], ["Pb", 0.18, -0.12, 2.89], ["O", 1.74, 0.64, -2.24], ["O", 0.36, -1.79, -2.29], ["Pb", -2.08, -1.93, -1.85], ["Pb", 0.65, 2.86, -1.75], ["Pb", 2.74, -1.46, -1.58], ["Zr", -2.5, -1.89, 1.69], ["Pb", 3.25, 1.37, 0.79], ["Zr", 0.44, 3.15, 1.72], ["O", -1.02, 2.16, 2.74], ["Pb", 0.33, -3.55, 0.76]]}}}, "notes": {"on all the methods": ["Charges from +4 to −3 were calculated, in a supercell of 60 atoms whose images lie 10.0 Å apart. There, at one mean-value k-point, away from Γ, VASP relaxed 136 defect structures with PBEsol, and then, with r²SCAN, the best at each charge that the defect held. A relaxation stops, often at its first step in the second functional, once it is predicted to gain under 4 meV more in the first or 8 meV in the second (16 after its first step), and that gain is counted. One that runs out of steps may have up to 50 meV left. The size correction (after Kumagai and Oba) uses a static permittivity of 30 to 177 by axis. Of the structures in PBEsol, 76 began from random distortions, at charges of +4, +3, +2, +1, 0, −1 and −3, and 20 of these came to no usable end. Where PBEsol left other forms near the best there, the lowest few were relaxed in r²SCAN too. Last, one in PBEsol began from the best structure of a nearby charge. That stage, with its finds carried to nearby charges, lowered the first supercell's own state by 0.10 eV at −3. Since the first supercell's size can decide between close structures, four more of them, at charges of +2, +1, 0 and −3, were relaxed in r²SCAN in a larger one too. No clearly lower state came of that.", "Only the nearest neighbours are listed, so longer bonds may be left out.", "Every value leaves out spin–orbit coupling, which in r²SCAN narrows the host's gap by 0.03 eV (1%).", "The host was relaxed with its symmetry kept. On a coarser k-mesh that both codes took, VASP's gap with the supercell's PAW files differs from our DFT code's in HSE06 by −0.056 eV (−1.4%), and in DD-RSH-CAM by +0.013 eV (+0.3%). The conduction-band bottom is set by our DFT code's gap, so depths below it from VASP's cells would change by as much against VASP's own.", "DD-RSH-CAM's share of exact exchange comes from the electronic permittivity in r²SCAN, and wasn't made self-consistent. Fitted to the screening in the random-phase approximation on r²SCAN's bands, its inverse range is 1.40 Å⁻¹.", "The search can still miss a lower structure. In 91 settled defects of a random sample, twelve further random starting structures at each charge that they held lowered the least energy at some Fermi level by over 0.1 eV in 11, in r²SCAN's first supercell. The median of those falls was 0.4 eV (17% of the gap), and the largest 1.9 eV. Counting unstable charges too, 27 of 424 states fell by over 0.1 eV. This record's values include no such further random structures.", "At a charge of −3, the stage with random starts replaced the search's earlier state, for a gain of under 0.5 eV. That earlier state may not have gone on to any larger supercell or hybrid, where it could be the lower. ", "To scale any error here, 0.1 eV is 2.6% of this crystal's gap in HSE06. The tests and other runs of ours that the methods' notes cite mostly used earlier builds of the programs."], "on r²SCAN": ["Aligned by the mean electrostatic potential, HSE06's valence-band top lies 0.43 eV below r²SCAN's, and its conduction-band bottom 0.46 eV above r²SCAN's, whose gap is 2.99 eV with the supercell's settings. Unless it is said below, a deep level stays put while those edges move, so its depth changes by that edge's shift.", "With r²SCAN, VASP also relaxed the states that are stable or nearly so in a larger supercell, of 130 atoms whose images lie 12.8 Å apart, and corrected them likewise. That changed their energies by +0.06 eV at +2, +0.03 eV at +1, 0.00 eV at 0, −0.03 eV at −1 and −0.03 eV at −3. The results include those changes, while the structures and the relaxation that follows a capture are the first cell's. Any other charge takes the change of the nearest one that was repeated. Counting from the valence-band top, the first cell alone gave (+2/+1) at 0.67 eV; (+1/0) at 0.96 eV; (0/−1) at 1.28 eV; (−1/−3) at 3.44 eV.", "The level (−1/−3) takes more than one electron at once (negative U), and there the charge −2 lies 0.96 eV higher with its hole self-trapped (and its self-interaction taken out).", "At a charge of −1, it has 6 O at 2.04 Å, where Ti had 6 O at 1.89 to 2.09 Å. At a charge of 0, with one unpaired electron and 65% of the atoms' spin on one Rh, it has 6 O at 1.97 to 2.02 Å, where Ti had 6 O at 1.89 to 2.09 Å. At a charge of +1, with two unpaired electrons and 56% of the atoms' spin on one Rh, it has 6 O at 1.86 to 2.00 Å, where Ti had 6 O at 1.89 to 2.09 Å. At a charge of −3, it has 4 O at 2.03 to 2.10 Å, where Ti had 6 O at 1.89 to 2.09 Å (of which 2 O are now 2.91 to 2.93 Å away), and lies 0.8 Å off the site. At a charge of +2, with three unpaired electrons and 46% of the atoms' spin on one Rh, it has 6 O at 1.91 to 1.97 Å, where Ti had 6 O at 1.89 to 2.09 Å.", "These energies put the crystal 31 meV per atom above its competing phases of other formulas, so it is taken as level with them, which narrows the chemical potentials' range or fixes them.", "At a charge of 0 the defect can capture an electron from the conduction-band bottom, which frees 2.62 eV. The atoms then move, by 2.2 amu^½ Å in mass-weighted distance, and give 0.60 eV to phonons, so the emission peaks at 2.03 eV. Of that relaxation, 0.30 eV is the correction for the cell's size, mostly for the ions' polarisation beyond it. The motion and its forces are only those within the cell. By the forces that set off that motion, the phonons' mean energy is 72 meV, and so the Huang–Rhys factor is 8.3. That makes the band 0.49 eV wide at half its height in the cold, and 0.52 eV at 300 K. The two states' parabolas cross 1.7 eV up, which is the classical barrier to capture without light. Any error in HSE06's gap passes into these energies. Stiff modes rule the phonons' mean energy, so the Huang–Rhys factor is a lower bound. This isn't the light of a transition within Rh's own d or f shells, which wasn't calculated. The electron is taken from its band's edge, though by this method it first traps itself in this crystal, by 0.39 eV, which would lower the zero-phonon line by as much. In our tests of an earlier version of this method in GaN, emission peaks were 0.15 to 0.9 eV too low, or 4 to 26% of its gap.", "Where Rh has a partly filled d or f shell, its levels are less sure, since r²SCAN misplaces such a shell.", "These further numbers aren't settled. A state at a charge of +4 isn't counted, since this method can't put a further, loosely held hole on the same footing as the trapped first one. If it is counted, then by r²SCAN's own states, at +4, +3, +2, +1, 0, −1 and −3, without the trapped one, (+4/+2) lies 0.40 eV above the valence-band top.", "With the Fermi level at the valence-band top, the formation energy is 6.42 eV at a charge of −2. By these runs that charge is never stable.", "O₂ is taken as no richer than at 1000 K and 1 bar, and all else is at 0 K. With the Fermi level less than 0.40 eV above the valence-band top, or less than 1.85 eV below the conduction-band bottom, its energy is below zero, so it would form until it had pushed the Fermi level back.", "The level (−1/−3) lies inside r²SCAN's own conduction band, and would leave the gap if it moved with that edge to HSE06's. By this method, the last electron at a charge of −3 is bound hardly more deeply, if at all, than one that traps itself in the perfect crystal, which gains 0.39 eV with its self-interaction avoided. So it may belong or pass to the host, and that charge may not be stable. In such a compound of Pb and Ti, HSE06's gap may be too wide as well as too narrow, and the levels' depths err with it. The edges' error also passes into the formation energies of charged states, and of those with a shallow or localised carrier.", "The search was cut short on the side of more positive charges, so one that isn't counted may be stable near the valence band.", "The chemical potentials rest on energies at 0 K in r²SCAN, by our DFT code, of the elements, the host and any competing phases, each relaxed within its symmetry and searched for lower magnetic states in small cells. Those phases were picked from lists of known and predicted crystals by earlier calculations and learned potentials' estimates, so one may have been missed. Unmeasured cells that seem to be only the host with a little of the guest weren't counted.", "The potentials depend on a compound of which our lists have no measured structure. If it isn't really so stable, the defect would usually cost less."], "on HSE06": ["Our DFT code then relaxed the perfect cell and nine of the defect's structures in HSE06, on the same lattice. The perfect cell's atoms moved by up to 0.04 Å, which gained 0.07 eV, and the defect's structures were given the same moves beforehand. The valence-band top and the gap of 3.92 eV are HSE06's by our DFT code for the crystal's own cell, whose atoms were relaxed likewise, but on a k-mesh and with its symmetry kept. That widened the gap by 0.04 eV.", "At each structure's end our DFT code searched for a lower electronic state, with the net spin free. The atoms were held in that search, so it can miss a state that is lower only once they have moved. At a charge of +3 the state that counts is that search's, with two unpaired electrons, and lies 0.52 eV below the state with no net spin from which the search began, which is part of its gain on relaxing.", "At a charge of +2 the defect was also relaxed from the structure and spin that it has in DD-RSH-CAM, which gave no clearly lower state that it holds tightly.", "With r²SCAN, VASP also relaxed the states that are stable or nearly so in a larger supercell, of 130 atoms whose images lie 12.8 Å apart, and corrected them likewise. That changed their energies by +0.06 eV at +2, +0.03 eV at +1, 0.00 eV at 0, −0.03 eV at −1 and −0.03 eV at −3. HSE06 wasn't run in that cell, and its energies at those charges are given the same changes. Any other charge takes the change of the nearest one that was repeated.", "As the Fermi level rises through the gap, the defect's charge goes from +4 to +1, then 0, then −1, then −3. (+4/+1) lies 0.24 eV above the valence-band top and 3.68 eV below the conduction-band bottom. It takes more than one electron at once (negative U), and there the charge +3 lies 0.13 eV higher and +2 lies 0.06 eV higher. (+1/0) lies 0.70 eV above the valence-band top and 3.22 eV below the conduction-band bottom. (0/−1) lies 0.98 eV above the valence-band top and 2.93 eV below the conduction-band bottom. (−1/−3) lies 3.39 eV above the valence-band top and 0.53 eV below the conduction-band bottom. It takes more than one electron at once, but there the charge −2 lies 0.01 eV higher, so near that a negative U isn't shown.", "Counting from the valence-band top, the study from r²SCAN's energies, in HSE06's gap of 3.88 eV on r²SCAN's structure, has (+2/+1) at 0.64 eV; (+1/0) at 0.93 eV; (0/−1) at 1.25 eV; (−1/−3) at 3.43 eV.", "At a charge of −1, it has 6 O at 2.02 to 2.05 Å, where Ti had 6 O at 1.87 to 2.11 Å. At a charge of 0, with one unpaired electron and 62% of the atoms' spin on one Rh, it has 6 O at 1.95 to 2.03 Å, where Ti had 6 O at 1.87 to 2.11 Å. At a charge of +1, with two unpaired electrons and 81% of the atoms' spin on one Rh and one O, it has 6 O at 1.79 to 1.99 Å, where Ti had 6 O at 1.87 to 2.11 Å. At a charge of −3, it has 4 O at 2.02 to 2.11 Å, where Ti had 6 O at 1.87 to 2.11 Å (of which 2 O are now 2.93 to 2.96 Å away), and lies 0.8 Å off the site. At a charge of +4, with three unpaired electrons and 74% of the atoms' spin on one Rh and two O, it has 6 O at 1.85 to 2.05 Å, where Ti had 6 O at 1.87 to 2.11 Å, and 3 O atoms have moved 0.7 to 0.8 Å off their sites.", "The defect's own relaxation in HSE06 gained 0.15 eV at +4, 1.10 eV at +3, 0.21 eV at +2, 0.09 eV at +1, 0.05 eV at 0, 0.04 eV at −1, 0.77 eV at −2 and 0.07 eV at −3.", "At a charge of 0 the defect can capture an electron from the conduction-band bottom, which frees 2.93 eV. The atoms then move, by 2.5 amu^½ Å in mass-weighted distance, and give 0.75 eV to phonons, so the emission peaks at 2.19 eV. Of that relaxation, 0.32 eV is the correction for the cell's size, mostly for the ions' polarisation beyond it. The motion and its forces are only those within the cell. By the forces that set off that motion, the phonons' mean energy is 77 meV, and so the Huang–Rhys factor is 9.7. That makes the band 0.56 eV wide at half its height in the cold, and 0.59 eV at 300 K. The two states' parabolas cross 1.6 eV up, which is the classical barrier to capture without light. Any error in HSE06's gap passes into these energies. Stiff modes rule the phonons' mean energy, so the Huang–Rhys factor is a lower bound. This isn't the light of a transition within Rh's own d or f shells, which wasn't calculated. This hybrid's light, as it's calculated here, wasn't checked against measurement.", "Where Rh has a partly filled d or f shell, its levels are less sure, since its starting structures and spins come from semilocal functionals, and a hybrid too can misplace such a shell. That near the valence-band top, and at so high a charge, (+4/+1) may not lie in the gap at all, given the error of the correction for the cell's size. The search stops at a charge of +4, though the defect may have more electrons to lose. So a level may be missing where the Fermi level is low. Runs beyond it were made, but some didn't settle or moved atoms too far out for this cell.", "In the study in r²SCAN, the last electron at a charge of −3 is bound hardly more deeply, if at all, than one that traps itself in the perfect crystal, which gains 0.39 eV with its self-interaction avoided. So it may belong or pass to the host, and that charge may not be stable. In such a compound of Pb and Ti, HSE06's gap may be too wide as well as too narrow, and the levels' depths err with it.", "The search can miss holes that are trapped on separate anions, and the hybrid was given a further start for them only where its notes say so, on one choice of atoms. So a state with several holes may lie lower than any here, by some tenths of an eV or more, which would move or add levels on the valence band's side."], "on DD-RSH-CAM": ["Our DFT code then relaxed the perfect cell and nine of the defect's structures in DD-RSH-CAM, on the same lattice. The perfect cell's atoms moved by up to 0.06 Å, which gained 0.17 eV, and the defect's structures were given the same moves beforehand. The valence-band top and the gap of 4.42 eV are DD-RSH-CAM's by our DFT code for the crystal's own cell, whose atoms were relaxed likewise, but on a k-mesh and with its symmetry kept. That widened the gap by 0.05 eV. DD-RSH-CAM's share of exact exchange falls from 100% at short range to 16% at long range, which is the inverse of the crystal's electronic permittivity, and is half way between at 0.3 Å. Where a band edge is made of d levels whose shell isn't full, DD-RSH-CAM's gap can be far too wide: by 1 to 3 eV in the monoxides from MnO to NiO (Liu et al., 2020, J. Phys.: Condens. Matter 32, 015502). In our tests it is 0.7 eV too wide in TiO₂, whose shell is empty, and in LiCoO₂, whose cobalt has no moment, it is 6.5 eV where HSE06 gives 4.2.", "At each structure's end our DFT code searched for a lower electronic state, with the net spin free. The atoms were held in that search, so it can miss a state that is lower only once they have moved. At a charge of +3 the state that counts is that search's, with two unpaired electrons, and lies 0.75 eV below the state with no net spin from which the search began, which is part of its gain on relaxing.", "At a charge of +2 the defect was also relaxed from the structure and spin that it has in HSE06, which gave no clearly lower state that it holds tightly.", "With r²SCAN, VASP also relaxed the states that are stable or nearly so in a larger supercell, of 130 atoms whose images lie 12.8 Å apart, and corrected them likewise. That changed their energies by +0.06 eV at +2, +0.03 eV at +1, 0.00 eV at 0, −0.03 eV at −1 and −0.03 eV at −3. DD-RSH-CAM wasn't run in that cell, and its energies at those charges are given the same changes. Any other charge takes the change of the nearest one that was repeated.", "As the Fermi level rises through the gap, the defect's charge goes from +4 to +3, then +1, then 0, then −1, then −2, then −3. (+4/+3) lies 0.37 eV above the valence-band top and 4.05 eV below the conduction-band bottom. (+3/+1) lies 0.51 eV above the valence-band top and 3.91 eV below the conduction-band bottom. It takes more than one electron at once, but there the charge +2 lies 0.06 eV higher, so near that a negative U isn't shown. (+1/0) lies 0.86 eV above the valence-band top and 3.56 eV below the conduction-band bottom. (0/−1) lies 1.01 eV above the valence-band top and 3.41 eV below the conduction-band bottom. (−1/−2) lies 3.31 eV above the valence-band top and 1.10 eV below the conduction-band bottom. (−2/−3) lies 3.97 eV above the valence-band top and 0.45 eV below the conduction-band bottom.", "Counting from the valence-band top, the study from r²SCAN's energies, in HSE06's gap of 3.9 eV, has (+2/+1) at 0.64 eV; (+1/0) at 0.93 eV; (0/−1) at 1.25 eV; (−1/−3) at 3.43 eV. That puts (+2/+1) 3.24 eV, (+1/0) 2.94 eV, (0/−1) 2.62 eV and (−1/−3) 0.45 eV below HSE06's conduction-band bottom.", "At a charge of −1, it has 6 O at 2.02 to 2.06 Å, where Ti had 6 O at 1.86 to 2.11 Å. At a charge of 0, with one unpaired electron and 65% of the atoms' spin on one Rh, it has 6 O at 1.94 to 2.02 Å, where Ti had 6 O at 1.86 to 2.11 Å. At a charge of −2, with one unpaired electron and 80% of the atoms' spin on one Rh, it has 6 O at 2.06 to 2.27 Å, where Ti had 6 O at 1.86 to 2.11 Å. At a charge of +1, with two unpaired electrons and 87% of the atoms' spin on one Rh and one O, it has 6 O at 1.76 to 2.00 Å, where Ti had 6 O at 1.86 to 2.11 Å. At a charge of −3, it has 4 O at 2.02 to 2.15 Å, where Ti had 6 O at 1.86 to 2.11 Å (of which 2 O are now 2.93 to 2.97 Å away), and lies 0.8 Å off the site.", "The defect's own relaxation in DD-RSH-CAM gained 0.53 eV at +4, 1.91 eV at +3, 0.67 eV at +2, 0.18 eV at +1, 0.05 eV at 0, 0.05 eV at −1, 1.04 eV at −2 and 0.23 eV at −3.", "At a charge of −2 the defect can capture a hole from the valence-band top, which frees 3.31 eV. The atoms then move, by 8.8 amu^½ Å in mass-weighted distance, and give 1.37 eV to phonons, so the emission peaks at 1.95 eV. Of that relaxation, 0.27 eV is the correction for the cell's size, mostly for the ions' polarisation beyond it. The motion and its forces are only those within the cell. By the forces that set off that motion, the phonons' mean energy is 67 meV. That makes the band 0.71 eV wide at half its height in the cold, and 0.77 eV at 300 K. The two states' parabolas cross 0.69 eV up, which is the classical barrier to capture without light. Any error in DD-RSH-CAM's gap passes into these energies. Stiff modes rule the phonons' mean energy, and far softer ones the atoms' motion, so that Huang–Rhys factor can't be trusted. This isn't the light of a transition within Rh's own d or f shells, which wasn't calculated. This hybrid's light, as it's calculated here, wasn't checked against measurement.", "Where Rh has a partly filled d or f shell, its levels are less sure, since its starting structures and spins come from semilocal functionals, and a hybrid too can misplace such a shell. The search stops at a charge of +4, though the defect may have more electrons to lose. So a level may be missing where the Fermi level is low. Runs beyond it were made, but some didn't settle or moved atoms too far out for this cell.", "The charge 0 is stable by only 0.08 eV, which is within this method's error, so it may not be stable at all. In the study in r²SCAN, the last electron at a charge of −2 is bound hardly more deeply, if at all, than one that traps itself in the perfect crystal, which gains 0.39 eV with its self-interaction avoided. So it may belong or pass to the host, and that charge may not be stable.", "The search can miss holes that are trapped on separate anions, and the hybrid was given a further start for them only where its notes say so, on one choice of atoms. So a state with several holes may lie lower than any here, by some tenths of an eV or more, which would move or add levels on the valence band's side."]}, "run_times": ["HSE06 single point, with a search for lower states, in our DFT code, 2 runs (60 atoms): 232 to 234 s each on 8 vCPUs (AMD EPYC, Intel Xeon).", "HSE06 relaxation, with a search for lower states, in our DFT code, 11 runs (60 atoms): 218 to 2,611 s each on 8 vCPUs (AMD EPYC, Intel Xeon).", "HSE06 band edges of the host in our DFT code (10 atoms): 26 s on 16 vCPUs (AMD EPYC).", "HSE06 relaxation of the host's own cell in our DFT code (10 atoms): 149 s on 8 vCPUs (Intel Xeon).", "HSE06 band edges of the host in our DFT code (10 atoms): 80 s on 8 vCPUs (Intel Xeon).", "DD-RSH-CAM single point, with a search for lower states, in our DFT code, 2 runs (60 atoms): 323 to 562 s each on 8 vCPUs (AMD EPYC, Intel Xeon).", "DD-RSH-CAM relaxation, with a search for lower states, in our DFT code, 11 runs (60 atoms): 348 to 7,272 s each on 8 vCPUs (AMD EPYC, Intel Xeon).", "DD-RSH-CAM band edges of the host in our DFT code (10 atoms): 46 s on 16 vCPUs (AMD EPYC).", "DD-RSH-CAM relaxation of the host's own cell in our DFT code (10 atoms): 126 s on 8 vCPUs (AMD EPYC).", "DD-RSH-CAM band edges of the host in our DFT code (10 atoms): 94 s on 8 vCPUs (AMD EPYC).", "HSE06 single point of a reference in our DFT code, 2 runs (1 to 2 atoms): 18 to 37 s each on 8 vCPUs (AMD EPYC).", "r²SCAN single point, with a search for lower states, in our DFT code, 6 runs (60 atoms): 42 to 178 s each on 8 vCPUs (AMD EPYC, Intel Xeon).", "r²SCAN single point of a reference in our DFT code, 2 runs (1 to 2 atoms): 3 to 6 s each on 8 vCPUs (AMD EPYC).", "G₀W₀ of the host in our DFT code (10 atoms): 34 s on 16 vCPUs (Intel Xeon).", "G₀W₀ of a doped supercell in our DFT code (60 atoms): 44 s on 16 vCPUs (AMD EPYC)."]}